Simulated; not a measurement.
{"formula": "ThCoSn", "space_group": "P-62m", "property": "surface energy and work function", "of": {"face": "(1 0 -1 0)", "termination": "half a plane of ThCoSn, with Sn at 1.57 Å beneath it as cut"}, "method": {"name": "r²SCAN on a slab", "program": "dft", "known_error": "In our r²SCAN tests, work functions were 0.2 eV too low on average and up to 0.7 (37 faces of 16 crystals), and five elements' mean surface energies within 21% of measurement; compounds' are untested."}, "notes": ["The slab has no spin, so any moment that Co would take up at the face is left out.", "The surface stress is rough: in our test on one face of a metal, it went from 0.8 to 1.9 N/m with the mesh and the thickness.", "The cut leaves half of one plane on each side, and a face that ends in a whole plane can have very different values.", "The cut breaks 13.4 Th–Co (3.00 to 3.04 Å), 13.4 Th–Sn (3.34 Å), 10.1 Co–Sn (2.72 to 2.81 Å), 6.7 Sn–Sn (3.15 Å) and 6.7 Th–Th (3.83 Å) bonds per nm², for the two new faces together.", "The slab is bare and stoichiometric. A learned potential (PET-OMat) chose its cut and starting positions, from which r²SCAN relaxed it. A reconstruction may have been missed, and no other thickness was tried.", "The values leave out spin–orbit coupling."], "structure": {"cell": {"a": 7.339, "c": 4.053}, "sites": [["Th", "3f", 0.4142, 0, 0], ["Co", "1a", 0, 0, 0], ["Co", "2d", "1/3", "2/3", 0.5], ["Sn", "3g", 0.7523, 0, 0.5]], "relaxed_in": "r²SCAN", "starting_structure": "a calculated one from the Materials Project", "slab": {"atoms": 36, "thickness_A": 12.7, "surface_cell": {"a": 4.05, "b": 14.68, "gamma": 90.0}}}, "values": {"surface_energy_J_per_m2": 1.32, "work_function_eV": 3.79, "tensile_surface_stress_averaged_over_directions_N_per_m": 1.5, "outer_atoms_move_out_from_slab_middle_A": {"Co": -0.52, "Th": -0.23, "Sn": 0.12}}, "ground_state": {"method": "r²SCAN", "program": "dft", "energy_above_hull_meV_per_atom": 0, "magnetic_order": "none"}, "notes_on_the_results": {"notes": ["Another cut of this face gives 1.31 J/m², as the mean of its two sides."]}, "run_times": {"this_property": ["The learned potential PET-OMat, first guess at the structure, which DFT may not use (9 atoms): 9 s on 4 vCPUs (Intel Xeon).", "The learned potential PET-OMat, screening and relaxations of candidate slabs, 3 runs (at most 112 atoms): from 26 s (1 face) to 3.4 min (11 faces) on 16 vCPUs (AMD EPYC), summing to 4.5 min.", "r²SCAN relaxation in a fixed cell, 4 runs (cell with vacuum): from 26 s (18 atoms, 45 k-points, 6 steps) to 92 s (36 atoms, 25 k-points, 5 steps) on 16 vCPUs, summing to 4.1 min.", "r²SCAN single point, 5 runs: from 20 s (27 atoms, 64 k-points, cell with vacuum) to 1.9 min (36 atoms, 56 k-points, cell with vacuum) on 16 vCPUs (AMD EPYC), summing to 5.8 min.", "r²SCAN single point, 3 runs (9 atoms): from 42 s (1,024 k-points) to 2.4 min (1,232 k-points) on 4 vCPUs (Intel Xeon), summing to 5.3 min.", "Together these used 4.2 vCPU-hours.", "These runs were for 4 cuts of its faces together."]}}